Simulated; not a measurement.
{"formula": "Ba2PbIrO6", "space_group": "C2/m", "property": "Bader charges", "method": {"name": "r²SCAN, with Bader's analysis of the density", "program": "our DFT code", "known_error": "In our tests on over 100 crystals, our DFT code's and VASP's mean charges of an element differed by 0.01 e in the median, and by about 0.3 e at most, in perchlorates, where our DFT code's match a calculation with all the electrons."}, "notes": ["A Bader charge is not an oxidation state: in a salt it's usually smaller, and in an alloy it also counts how the atoms share the space.", "Our own script averages the atoms' charges, and gives any maximum of the density on a bond between two like atoms of a non-metal or metalloid to those atoms.", "The values leave out spin–orbit coupling.", "The remaining notes are on the crystal's structure and ground state.", "The ground state's two gaps alone don't show whether spin–orbit coupling has inverted the bands.", "With spin–orbit coupling a gap in r²SCAN is usually too narrow, unless the bands are inverted, so it needn't be nearer the real one than the gap without.", "The magnetic orders were compared without spin–orbit coupling, which is strong on Ir, and can change which is lowest.", "r²SCAN can choose the wrong magnetic order, or give one to a crystal that really has none."], "caution": "The crystal's structure or ground state is in some doubt; see the notes after the results.", "values": {"mean_charges_e": {"Ba": 1.6, "Pb": 1.43, "Ir": 2.24, "O": -1.15}, "mean_basin_volumes_Å3": {"Ba": 23.7, "Pb": 19.0, "Ir": 10.6, "O": 13.7}}, "structure": {"cell": {"a": 10.423, "b": 6.004, "c": 6.185, "beta": 124.68}, "sites": [["Ba", "4i", 0.2459, 0, 0.7393], ["Pb", "2a", 0, 0, 0], ["Ir", "2d", 0, 0.5, 0.5], ["O", "4i", 0.2816, 0, 0.2068], ["O", "8j", 0.0432, 0.2726, 0.327]], "relaxed_in": "r²SCAN", "starting_structure": "a calculated one, made by putting other elements into a structure from the Materials Project or the Crystallography Open Database and relaxing it with the learned potential PET-OMat"}, "ground_state": {"method": "r²SCAN", "program": "our DFT code", "energy_above_hull_meV_per_atom": 32, "magnetic_order": "antiferromagnetic"}, "notes_on_the_results": {"notes": ["The remaining notes are on the crystal's structure and ground state.", "Without a U, the gap in r²SCAN of a compound with moments on an open d shell can be several times too narrow."]}, "run_times": {"this_property": ["Our DFT code, r²SCAN single point with Bader charges (20 atoms, 108 k-points, spin-polarised): 54 s on 16 vCPUs (Intel Xeon)."]}}